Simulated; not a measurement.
{"formula": "RbNa2Te2", "space_group": "P2_1/m", "property": "orbital make-up of the electronic states", "method": {"name": "r²SCAN+rVV10, with Löwdin's projections of the states", "program": "our DFT code", "known_error": "In our tests on 61 crystals, our DFT code and VASP agreed within 0.05 eV on a centre and 1 point on a share nine times in ten, but another choice of orbitals often changes a share by 10 to 60% of itself, and typically moves a centre by 0.1 eV, or by 0.3 for an early metal's d and 0.7 for a metal's p."}, "notes": ["Our DFT code projects the states on free atoms' orbitals, made orthogonal by Löwdin's method, and our own script averages over energy, so counts and shares are approximate.", "A shell's centre is the mean energy of the middle 80% of its filled states, over all its element's atoms, and its marks are the means around their 10% and 90% points. Its count includes its share of the bonds, so a formally empty shell has one too.", "Energies are from the Fermi level, and states are counted down to −17 eV. A shell may have gaps between its marks, so its centre is a mean and needn't be a level. Weight in a distant band can pull a mark far out, and the centre too.", "Densities of states are of both spins, and are converged to about 5%, except beside narrow peaks and in dips. Those at the Fermi level are averaged over about 0.1 eV, so beside a steep edge they take in its tail.", "The empty d shell of Rb isn't projected on, though those of Ca, Sr and Ba are. So the other atoms' figures take in part of that weight, and can read up to about a fifth higher than they would beside one of those three.", "The rest of the states lies in shells that aren't named, such as most elements' outer s, or in no orbital, as between the atoms. Most metals' empty p shells aren't projected on, so their neighbours' counts and shares take in part of that weight.", "These states are calculated without spin–orbit coupling, which would split Rb 4p and Te 5p."], "values": {"filled_shells": {"Rb 4p": {"electrons_per_atom": 6.0, "centre_eV": -12.6, "lower_mark_eV": -12.7, "upper_mark_eV": -12.5}, "Te 5s": {"electrons_per_atom": 1.8, "centre_eV": -10.95, "lower_mark_eV": -12.5, "upper_mark_eV": -9.6}, "Te 5p": {"electrons_per_atom": 5.0, "centre_eV": -2.44, "lower_mark_eV": -4.1, "upper_mark_eV": -1.6}}, "states_at_the_fermi_level_per_eV_per_atom": 0.053, "mean_states_per_eV_per_atom_in_ranges_from_the_fermi_level": {"−1.5 to 0 eV": 0.11, "−0.3 to 0 eV": 0.048, "0 to 0.3 eV": 0.054, "0 to 1.5 eV": 0.13}, "shares_at_the_fermi_level_percent": {"Te 5p": 83, "Te 5s": 9, "the rest": 8}, "states_at_the_fermi_level_per_eV_per_atom_of_its_element": {"Te 5s": 0.011, "Te 5p": 0.11}}, "structure": {"cell": {"a": 5.235, "b": 5.593, "c": 12.319, "beta": 95.6}, "sites": [["Rb", "2e", 0.2052, 0.25, 0.2731], ["Na", "2e", 0.3562, 0.25, 0.8746], ["Na", "2e", 0.7501, 0.25, 0.4978], ["Te", "2e", 0.28, 0.25, 0.6295], ["Te", "2e", 0.8951, 0.25, 0.0015]], "relaxed_in": "r²SCAN+rVV10", "starting_structure": "a calculated one from the Alexandria database"}, "ground_state": {"method": "r²SCAN+rVV10", "program": "our DFT code", "energy_above_hull_meV_per_atom": 62, "magnetic_order": "none"}, "notes_on_the_results": {"notes": ["Within 1.5 eV of the Fermi level the density of states, per eV and atom and averaged over about 0.1 eV, is highest (0.39) at the lower end of that range. Within 1.5 eV of the Fermi level it is lowest (0.045) at −0.40 eV."]}, "run_times": {"this_property": ["Our DFT code, r²SCAN+rVV10 single point with density of states (10 atoms, 147 k-points, 936-point k-mesh for the density of states): 1.8 min on 16 vCPUs (Intel Xeon)."]}}